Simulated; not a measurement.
{"formula": "ScCo2", "space_group": "P6_3/mmc", "property": "orbital make-up of the electronic states", "method": {"name": "r²SCAN, with Löwdin's projections of the states", "program": "our DFT code", "known_error": "In our tests on 61 crystals, our DFT code and VASP agreed within 0.05 eV on a centre and 1 point on a share nine times in ten, but another choice of orbitals often changes a share by 10 to 60% of itself, and typically moves a centre by 0.1 eV, or by 0.3 for an early metal's d and 0.7 for a metal's p."}, "notes": ["Our DFT code projects the states on free atoms' orbitals, made orthogonal by Löwdin's method, and our own script averages over energy, so counts and shares are approximate.", "A shell's centre is the mean energy of the middle 80% of its filled states, over all its element's atoms, and its marks are the means around their 10% and 90% points. Its count includes its share of the bonds, so a formally empty shell has one too.", "Energies are from the Fermi level, and states are counted down to −12 eV, or −17 for Sc 3d. A shell may have gaps between its marks, so its centre is a mean and needn't be a level. Weight in a distant band can pull a mark far out, and the centre too.", "Densities of states are of both spins, and are converged to about 5%, except beside narrow peaks and in dips. Those at the Fermi level are averaged over about 0.1 eV, so beside a steep edge they take in its tail.", "The rest of the states lies in shells that aren't named, such as most elements' outer s, or in no orbital, as between the atoms. Most metals' empty p shells aren't projected on, so their neighbours' counts and shares take in part of that weight.", "The d shell of Sc is wide enough to take in part of the neighbours' states, so its weight in the filled states and at the Fermi level can be too high.", "The remaining notes are on the crystal's structure and ground state.", "r²SCAN can give a metal moments that are too large, or that the real one lacks, and can choose the wrong order."], "values": {"filled_shells": {"Sc 3d": {"electrons_per_atom": 2.0, "centre_eV": -2.25, "lower_mark_eV": -4.5, "upper_mark_eV": -0.5}, "Co 3d": {"electrons_per_atom": 7.8, "centre_eV": -2.65, "lower_mark_eV": -4.3, "upper_mark_eV": -1.0}}, "states_at_the_fermi_level_per_eV_per_atom": 0.83, "mean_states_per_eV_per_atom_in_ranges_from_the_fermi_level": {"−1.5 to 0 eV": 0.85, "−0.3 to 0 eV": 0.75, "0 to 0.3 eV": 1.06, "0 to 1.5 eV": 1.19}, "shares_at_the_fermi_level_percent": {"Co 3d": 68, "Sc 3d": 18, "the rest": 13}, "states_at_the_fermi_level_per_eV_per_atom_of_its_element": {"Sc 3d": 0.46, "Co 3d": 0.86}}, "structure": {"cell": {"a": 4.847, "c": 8.111}, "sites": [["Sc", "4f", "1/3", "2/3", 0.0634], ["Co", "2a", 0, 0, 0], ["Co", "6h", 0.8326, 0.6652, 0.25]], "relaxed_in": "r²SCAN", "starting_structure": "a calculated one from the Open Quantum Materials Database"}, "ground_state": {"method": "r²SCAN", "program": "our DFT code", "energy_above_hull_meV_per_atom": 0, "magnetic_order": "ferromagnetic"}, "notes_on_the_results": {"notes": ["Within 1.5 eV of the Fermi level the density of states, per eV and atom and averaged over about 0.1 eV, is highest (1.76) at +1.40 eV. Within 1.5 eV of the Fermi level it is lowest (0.50) at −0.75 eV."]}, "run_times": {"this_property": ["Our DFT code, r²SCAN single point with density of states (12 atoms, 405 k-points, 2,048-point k-mesh for the density of states, spin-polarised): 78 s on 16 vCPUs (Intel Xeon)."]}}